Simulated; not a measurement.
{"formula": "MgCd4Se5", "space_group": "I-4", "property": "self-trapping of a carrier as a small polaron", "of": {"carrier": "hole"}, "method": {"name": "r²SCAN+rVV10 supercell at one k-point, searched from several distortions in PBEsol, with the carrier's self-interaction avoided by taking its energy from an orbital of the distorted, neutral cell and its forces from a run with a twentieth of it", "program": "VASP 6.6.1, with our DFT code for the permittivities", "known_error": "In 34 cases in oxides and halides, of which only three were free holes, it agreed with measurement on whether a carrier traps itself."}, "notes": ["The remaining notes are on the crystal's structure and ground state.", "The gap in r²SCAN+rVV10 is typically 20 to 30% too narrow, by our tests."], "caution": "Some of these results are doubtful; see the notes after them.", "structure": {"cell": {"a": 9.589, "c": 6.065}, "sites": [["Mg", "2a", 0, 0, 0], ["Cd", "8g", 0.1003, 0.2984, 0.5008], ["Se", "2c", 0, 0.5, 0.25], ["Se", "8g", 0.0973, 0.8044, 0.757]], "relaxed_in": "r²SCAN+rVV10", "starting_structure": "a calculated one, made by putting other elements into a structure from the Materials Project or the Crystallography Open Database and relaxing it with the learned potential PET-OMat"}, "values": {"trapping_energy_eV": 0.0}, "ground_state": {"method": "r²SCAN+rVV10", "program": "our DFT code", "energy_above_hull_meV_per_atom": 6, "magnetic_order": "none"}, "notes_on_the_results": {"notes": ["The supercell has 50 atoms, and its images lie 9.6 Å apart. In that cell, at one mean-value k-point, away from Γ, VASP relaxed four starting distortions with PBEsol, in which none bound the hole, and then the likeliest of them with r²SCAN+rVV10. In r²SCAN+rVV10, at that k-point, the undistorted cell's highest filled orbital is 82% on Se and 17% on Cd, counting only what lies within spheres about the atoms.", "No self-trapped hole was found. From the likeliest starting structure it spread too far to count as localised in both functionals, even when the forces that it exerts on the atoms were artificially increased. So the trapping energy is given as 0. A large polaron, wider than the cell, isn't ruled out.", "A starting distortion around a single atom was calculated for Se, and for no other element. The valence-band top is mixed with Cd's 4d levels, which r²SCAN+rVV10 puts too high. That favours a free hole, so a hole that would trap itself may have been missed."]}, "run_times": {"this_property": ["Our DFT code, r²SCAN single point, 2 runs (10 atoms): 7 s (32 k-points) and 14 s (160 k-points) on 4 vCPUs (AMD EPYC).", "Our DFT code, r²SCAN single point with band energies, 2 runs (10 atoms, 32 k-points): 7 s (bands at 3 k-points) and 23 s (bands at 45 k-points) on 4 vCPUs (AMD EPYC).", "Our DFT code, r²SCAN DFPT Γ-point phonons, permittivity and Born charges with their ground state (10 atoms, 48 k-points, 192-point k-mesh for the density and further k-points of its own for the field's response): 6.6 min on 4 vCPUs (Intel Xeon Platinum 8488C).", "pydefect, finite-size charge corrections: 2 s on 4 vCPUs (Intel Xeon)."]}}